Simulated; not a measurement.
{"formula": "CrCo4Ga3", "space_group": "P4/mmm", "property": "magnetocrystalline anisotropy and orbital moments", "method": {"name": "r²SCAN with spin–orbit coupling, in the projected form, by second variation, summed by tetrahedra", "program": "dft", "known_error": "On 20 ferromagnetic metals in our tests, given their measured structures and orders, it had the measured easy direction for 16 and the anisotropy constant within a factor of two for 10, but another order can reverse its sign. r²SCAN has no unique form for spins that can tilt. On 60 random magnets with small cells, in the DFT code but with smearing, older PAW data and coarser k-meshes, the spin–orbit part in its multicollinear form, which we trust less, differed from the projected form's by a median of 21%, and had the other sign for 6. In the projected form, second variation came within 10% of self-consistent runs for 56 of the 58 of those that had both."}, "notes": ["The anisotropy is for 0 K, and includes the dipolar energy. We haven't tested the orbital moments against measurements.", "The remaining notes are on the crystal's structure and ground state.", "r²SCAN puts the magnetic metals Cr, Fe and Co too low in energy beside many of their compounds, so one that has been made can seem unstable, most of all where that element is among its competing phases.", "r²SCAN can give a metal moments that are too large, or that the real one lacks, and can choose the wrong order."], "caution": "The crystal's structure or ground state is in some doubt; see the notes after the results.", "structure": {"cell": {"a": 2.846, "c": 11.455}, "sites": [["Cr", "1a", 0, 0, 0], ["Co", "2h", 0.5, 0.5, 0.1231], ["Co", "2h", 0.5, 0.5, 0.3762], ["Ga", "1b", 0, 0, 0.5], ["Ga", "2g", 0, 0, 0.2467]], "relaxed_in": "r²SCAN", "starting_structure": "a calculated one from the Alexandria database"}, "values": {"anisotropy_constant_MJ_per_m3": -0.0034, "anisotropy_energy_meV_per_magnetic_atom": -0.0007, "easy_plane_at_right_angles_to": "c", "direction_is_clear_of_the_k_point_error": false, "orbital_moments_μB": {"spins along c": {"Cr": -0.006, "Co1": 0.032, "Co2": 0.01}, "spins along a": {"Cr": 0.0, "Co1": 0.037, "Co2": 0.006}}}, "ground_state": {"method": "r²SCAN", "program": "dft", "energy_above_hull_meV_per_atom": 37, "magnetic_order": "antiferromagnetic", "kind_of_order_is_decided_in_this_method": false}, "notes_on_the_results": {"notes": ["In the calculated order, spins are parallel out to 8.54 Å, and opposed in all of the Co1–Co1 pairs at 8.63 Å and in none at 9.00 Å. That leaves out the Co atoms with smaller moments. An element's sites are numbered as they come in the structure. The real crystal's pattern can be another.", "Spin–orbit coupling is added to the collinear state by second variation. In r²SCAN the spin moments within atomic spheres are Cr ±1.77, Co1 ±1.22, Co2 ±0.20 μB. The magnetic atoms are taken to be those of Cr and Co1.", "The spins come out lying in the plane at right angles to c. Along c they cost 0.0007 meV per magnetic atom more, so K = −0.0034 MJ/m³, to within about 0.0319 from the k-points and how they are summed. K is too near its error, so which direction is easier isn't settled.", "In meV per magnetic atom, the energy along a less that along c is made of +0.063 from spin–orbit coupling in second variation with smearing, −0.012 from removing the smearing and −0.052 from the dipolar fields between the atoms (without a sample's shape). Half the change in each element's spin–orbit energy is Cr +0.029, Co +0.030, Ga +0.004. That splits what two elements cause together equally between them, and would add up to the first part if second order were exact.", "Orbital moments are means over a site's atoms, projected on orthogonalised (Löwdin) atomic orbitals, in second variation, and positive where parallel to the atom's spin.", "The dipolar part is summed over the spin density of the run without spin–orbit coupling. It leaves out each atom's field on itself, taking an atom to be all the points that lie nearest to it. With touching spheres as the atoms, it would be −0.051 meV per magnetic atom, in place of −0.052.", "In its projected form, r²SCAN sees the spin density only along the direction that is being tested, so a tilt of the spins away from that direction has no exchange field.", "The finest k-mesh has 1,568 points. The directions' energies are summed on it by tetrahedra, which have no smearing but converge more slowly with the k-mesh. The density, the spin and orbital moments and the elements' shares have a Gaussian smearing of 0.1 eV. The PAW data and the cutoff, of 561 eV, are the defaults of the DFT code.", "The remaining notes are on the crystal's structure and ground state.", "The magnetic order is undecided, since the lowest states are too close to rank with confidence."]}, "run_times": {"this_property": ["r²SCAN single point (16 atoms, 196 k-points, spin-polarised): 42 s on 8 vCPUs (Intel Xeon).", "NumPy and SciPy, dipolar sum over the spin density: 10 s on 8 vCPUs (Intel Xeon).", "r²SCAN single point with force-theorem magnetic anisotropy, continued from the converged state, 2 runs (16 atoms, 196 k-points, spin-polarised): 1.8 min and 7.0 min (1,568-point k-mesh for the non-self-consistent bands) on 8 vCPUs (Intel Xeon).", "Together these used 77 vCPU-minutes."]}}